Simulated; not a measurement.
{"formula": "Ge", "space_group": "Fd-3m", "property": "elastic stiffness", "method": {"name": "r²SCAN, from the stresses under strains of about 1% with the atoms relaxed, at 0 K", "program": "dft", "known_error": "In our tests of r²SCAN on semiconductors and insulators without moments, the bulk modulus was typically 6% from the measured one (167 crystals), and the shear modulus 4%, mostly too high (57)."}, "notes": ["The constants are the independent ones, in Voigt's notation.", "The first three moduli are a polycrystal's, as Hill's means of Reuss's and Voigt's bounds, and they give the sound speeds and the Debye temperature. The hydrostatic bulk modulus is a single crystal's, in the limit of zero pressure. The minimum conductivity is Cahill's estimate of what vibrations alone would carry in the same solid fully disordered, at high temperature, and isn't the crystal's.", "An elastically stable crystal can still have unstable vibrations."], "caution": "The crystal's structure or ground state is in some doubt; see the notes after the results.", "values": {"bulk_modulus_GPa": 71.5, "shear_modulus_GPa": 55.2, "young_modulus_GPa": 132, "poisson_ratio": 0.19, "elastically_stable": true, "elastic_constants_GPa": {"C11": 126, "C12": 44.1, "C44": 67.3}, "density_g_per_cm3": 5.29, "hydrostatic_bulk_modulus_GPa": 71.5, "bulk_modulus_bounds_GPa": [71.5, 71.5], "shear_modulus_bounds_GPa": [53.6, 56.8], "universal_anisotropy_index": 0.3, "bulk_over_shear_modulus": 1.29, "young_moduli_along_x_y_z_GPa": [103, 103, 103], "linear_compressibilities_along_x_y_z_per_TPa": [4.66, 4.66, 4.66], "longitudinal_sound_speed_km_per_s": 5.24, "transverse_sound_speed_km_per_s": 3.23, "mean_sound_speed_km_per_s": 3.57, "debye_temperature_K": 374, "minimum_lattice_thermal_conductivity_W_per_m_K": 0.81}, "measured": ["The measured bulk modulus is 74 GPa, from ultrasonic transit times under pressure, on a single crystal (Gauthier et al., Review of Scientific Instruments, 2003).", "The measured isotropic shear modulus is 55.3 GPa (quoted by Toher et al., arXiv:1611.05714, 2016).", "The measured isotropic Poisson's ratio is 0.207 (quoted by Toher et al., arXiv:1611.05714, 2016).", "The measured hardness is about 7.65 GPa, a Knoop hardness, near room temperature, on a single crystal (quoted by Cho et al., arXiv:2605.29079, 2026).", "The measured Debye temperature is 374 K, in the low-temperature limit (quoted by Chen and Sundman, Acta Materialia, 2001).", "The measured elastic constants are C₁₂ = 48.3 GPa and C₄₄ = 67.1 GPa, at room temperature, by ultrasonic waves, on a single crystal (quoted by Yousefpour and Bhattacharya, arXiv:2612.09144, 2026).", "The measured elastic constant C₁₁ is 128.5 GPa (quoted by Gusev, Scientific Reports, 2021).", "Crystals usually soften as they warm, so a modulus that is measured at room temperature tends to lie below the true one at 0 K.", "A hardness depends on the load, and on the sample's defects and grain size.", "Measured: C11 128.5 GPa (single crystal, 298 K, adiabatic).", "Measured: C11 126 GPa (diamond structure, 298 K).", "Measured: C12 48.3 GPa (single crystal, 298 K, adiabatic).", "Measured: C12 48 GPa (cubic, single crystal, 298 K).", "Measured: C12 47.9 GPa (single crystal, 293 K, ultrasonic).", "Measured: C44 67.7 GPa (diamond, single crystal, 300 K).", "Measured: C44 67.1 GPa (single crystal, 298 K).", "Measured: C44 66.8 GPa (diamond cubic, single crystal, 298 K, n-type, 45 ohm cm).", "Measured: Debye temperature 374 K (pure).", "Measured: Debye temperature 370 K (diamond, 0 K).", "Measured: Poisson's ratio 0.278 (close to -s12/s11, cube-axis value).", "Measured: Poisson's ratio 0.28.", "Measured: Young's modulus 138 GPa.", "Measured: Young's modulus 132 GPa.", "Measured: bulk modulus 77.8 GPa (diamond, single crystal, from stiffness constants).", "Measured: bulk modulus 77 GPa (experimental reference value).", "Measured: bulk modulus 75 GPa (diamond, single crystal, adiabatic).", "Measured: density 5.36 g/cm³ (298 K).", "Measured: density 5.32 g/cm³ (diamond, 298 K).", "Measured: density 5.36 g/cm³ (diamond, 293 K).", "Measured: longitudinal speed of sound 5400 m/s, or 5.4 km/s (low frequency).", "Measured: longitudinal speed of sound 5400 m/s.", "Measured: longitudinal speed of sound 5400 m/s (low frequency).", "Measured: shear modulus 54.5 GPa (isotropic aggregate from single-crystal elastic constants).", "Measured: shear modulus 54.8 GPa.", "Measured: shear modulus 54.5 GPa (isotropic aggregate from single-crystal data).", "Measured: transverse speed of sound 3.18 km/s (298 K, quasi-isotropic).", "Measured: transverse speed of sound 3.1 km/s (293 K)."], "structure": {"origin_choice": 2, "cell": {"a": 5.673}, "sites": [["Ge", "8a", 0.125, 0.125, 0.125]], "relaxed_in": "r²SCAN", "starting_structure": "a measured one from the Crystallography Open Database"}, "ground_state": {"method": "r²SCAN", "program": "dft", "energy_above_hull_meV_per_atom": 0, "magnetic_order": "none"}, "notes_on_the_results": {"notes": ["The remaining notes are on the crystal's structure and ground state.", "In r²SCAN, a gap as narrow as this crystal's is often half the real one, or less."]}, "run_times": {"this_property": ["r²SCAN relaxation in a fixed cell for the elastic constants, 2 runs (2 atoms, 20×20×20 k-mesh, 3 steps): 11 to 12 s each on 16 vCPUs (Intel Xeon)."]}}